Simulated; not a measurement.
{"reaction": "RuCpEt(CO)2 → RuCpH(CO)2 + C2H4", "what": "β-Hydride elimination from Et in dicarbonyl(cyclopentadienyl)(ethyl)ruthenium, in the gas", "ligands": {"Cp": "cyclopentadienyl", "Et": "ethyl", "CO": "carbonyl"}, "about": "Each species is calculated as one uncharged molecule in vacuum, in its lowest form found, whatever its form in a real solid, liquid or vapour. Molecules are chosen to fill series, and some have never been made.", "method": {"program": "The DFT code, in Gaussian basis sets, with all electrons and scalar relativity (X2C).", "structures": "Shapes, conformers and spins were searched with the learned potential OrbMol-v2. The lowest few of each spin were then relaxed in PBE0-D3(BJ), which also gave the harmonic vibrations. That used x2c-TZVPPall on C and H, and the energies' basis on other atoms.", "energies": "Single points on those structures, each with a search for lower electronic states, in x2c-TZVPPall (quadruple zeta from K on) with added diffuse functions, and with no counterpoise correction. Open shells are unrestricted, and so is a singlet where that lowers it. Each species has the spin that is lowest in ωB97M-V, which is the main method. ωB97M(2) is a double hybrid. Its second-order term can fail badly for a partly filled d shell, above all in the first row.", "CCSD(T)": "On restricted Hartree–Fock orbitals, in x2c-TZVPPall, plus MP2's change on going to x2c-QZVPPall with added diffuse functions. Hf to Hg instead have cc-pwCVTZ-PP and cc-pwCVQZ-PP, with core potentials. The valence is correlated, with any shells just under it, and the rest is frozen. It isn't extrapolated to a complete basis.", "thermal_terms": "An ideal gas at 1 bar, of rigid rotors with PBE0-D3(BJ)'s unscaled harmonic vibrations. The entropy of modes under about 100 cm⁻¹ is damped by Grimme's formula. Only one conformer counts, so entropies and free energies of floppy molecules are rough. All the methods share these terms, and the spin–orbit shift.", "charges_and_bond_orders": "Intrinsic charges and spin populations come from the DFT code's own form of intrinsic atomic orbitals, and bond orders are Wiberg–Mayer indices in similar orbitals.", "spin_orbit_coupling": "Its shift is that of self-consistent two-component PBE0, in a triple-zeta basis with spin–orbit core potentials on heavy atoms. A light degenerate radical has its first-order lowering instead, and a free F, Cl or Br atom has its hydride's shift plus that lowering (an atom's from the DFT code's built-in PBE atom)."}, "check_against_measurements": "This kind of step is unchecked, as the check had no such case. On 16 measured enthalpies of reductive elimination (of H2, CH4, SiH4 or a halogen, mostly from groups 13 and 14), ωB97M-V is off by a mean of 11 kJ/mol (3.7%), and passes the marks that were set beforehand.", "check_of_the_search": "Of 139 random reactions that were searched again, with 2.5 times the effort and other random starts, 0 of 263 species and 2 of 32 saddles came out over 4 kJ/mol lower. The largest fall in a barrier was 41 kJ/mol (13%). The reaction enthalpies moved by a mean of 0.1 kJ/mol (0.04%). That leaves out 1 whose repeat hadn't ended.", "products_less_reactants": {"enthalpy_at_298_K_kJ_per_mol": {"ωB97M-V": 58.0, "PBE0-D3(BJ)": 72.5, "r²SCAN-D4": 69.4, "ωB97M(2)": 68.0, "CCSD(T)": 61.9}, "agreement": "The 5 values agree on its sign. They span 15 kJ/mol, or 25% of ωB97M-V's.", "its_parts_kJ_per_mol": {"ωB97M-V electronic energy": 73.4, "spin–orbit shift": 0.0, "PBE0-D3(BJ) zero-point energy": -17.4, "heating to 298 K": 2.0}, "PBE0-D3(BJ)_entropy_at_298_K_J_per_mol_K": 156, "ωB97M-V_Gibbs_energy_at_1_bar_kJ_per_mol": {"298 K": 12, "500 K": -21, "700 K": -53}, "D3(BJ)_dispersion's_part_of_PBE0's_value_kJ_per_mol": 16.2}, "barrier": {"path": "One step, in the reactant's spin, in which a hydrogen moves from the ligand's β carbon to the centre, through a four-membered ring. No other mechanism was searched, and one may be faster.", "no_result": "The learned potential OrbMol-v2 found a saddle point, but neither PBE0-D3(BJ) nor ωB97M-V gave one from it that joins these reactants and products. That doesn't show that there is none."}, "species": [{"species": "RuCpEt(CO)2", "name": "dicarbonyl(cyclopentadienyl)(ethyl)ruthenium", "formula": "C9H10O2Ru", "spin": "singlet", "spins_tried": ["singlet", "triplet", "quintet"], "starts_relaxed": {"by the learned potential": 46, "by DFT, until clearly higher": 8}, "in_PBE0-D3(BJ)": {"bonds_to_the_centre": [{"ligand": "Cp", "count": 1, "binds": "by 5 of its 5 possible donor atoms", "distances_Å": {"Ru–C": [2.265, 2.267, 2.27, 2.273, 2.274]}, "sum_of_those_bonds'_orders": 1.09, "ligand's_intrinsic_charge_e": -0.31}, {"ligand": "Et", "count": 1, "distances_Å": {"Ru–C": 2.145}, "bond_order": 0.7, "relaxed_force_constant_N_per_m": 186, "ligand's_intrinsic_charge_e": -0.2}, {"ligand": "CO", "count": 2, "distances_Å": {"Ru–C": 1.85}, "bond_order": 1.09, "relaxed_force_constant_N_per_m": 352, "ligand's_intrinsic_charge_e": -0.07}], "angles_degrees": {"C–Ru–C": [87, 90], "C–Ru–Cp": [120, 130]}, "centre's_charge_e": {"intrinsic": 0.64, "Bader": 0.78}, "dipole_moment_D": 3.17, "highest_filled_level_eV": -6.56, "orbital_gap_eV": 5.87, "zero_point_energy_kJ_per_mol": 440.9, "entropy_at_298_K_J_per_mol_K": 464, "strongest_harmonic_infrared_bands_[cm⁻¹,km/mol]": [[601, 57], [824, 68], [2063, 937], [2117, 788], [3019, 50]], "atoms_Å": "Ru 0.000 0.000 0.000; C 1.289 1.782 0.540; C 2.094 0.604 0.635; C 1.554 -0.217 1.645; C 0.407 0.445 2.186; C 0.264 1.679 1.510; H 1.455 2.615 -0.124; H 2.965 0.384 0.038; H 1.936 -1.176 1.956; H -0.217 0.083 2.987; H -0.519 2.401 1.679; C -1.895 2.151 -1.152; C -1.936 0.813 -0.439; H -2.905 2.552 -1.292; H -1.441 2.069 -2.142; H -1.324 2.900 -0.599; H -2.527 0.107 -1.023; H -2.433 0.908 0.530; C 0.215 -0.192 -1.828; O 0.358 -0.303 -2.958; C -0.833 -1.652 0.067; O -1.346 -2.674 0.124"}}, {"species": "RuCpH(CO)2", "name": "dicarbonyl(cyclopentadienyl)hydridoruthenium", "formula": "C7H6O2Ru", "spin": "singlet", "spins_tried": ["singlet", "triplet", "quintet"], "starts_relaxed": {"by the learned potential": 38, "by DFT, until clearly higher": 6}, "in_PBE0-D3(BJ)": {"bonds_to_the_centre": [{"ligand": "Cp", "count": 1, "binds": "by 5 of its 5 possible donor atoms", "distances_Å": {"Ru–C": [2.256, 2.257, 2.26, 2.271, 2.273]}, "sum_of_those_bonds'_orders": 1.09, "ligand's_intrinsic_charge_e": -0.3}, {"ligand": "H", "count": 1, "distances_Å": {"Ru–H": 1.588}, "bond_order": 0.69, "relaxed_force_constant_N_per_m": 251, "ligand's_intrinsic_charge_e": -0.11}, {"ligand": "CO", "count": 2, "distances_Å": {"Ru–C": 1.856}, "bond_order": 1.08, "relaxed_force_constant_N_per_m": 353, "ligand's_intrinsic_charge_e": -0.07}], "angles_degrees": {"C–Ru–C": [90], "C–Ru–Cp": [131], "C–Ru–H": [84], "Cp–Ru–H": [121]}, "centre's_charge_e": {"intrinsic": 0.55, "Bader": 0.7}, "dipole_moment_D": 3.47, "highest_filled_level_eV": -6.78, "orbital_gap_eV": 6.06, "zero_point_energy_kJ_per_mol": 289.3, "entropy_at_298_K_J_per_mol_K": 401, "strongest_harmonic_infrared_bands_[cm⁻¹,km/mol]": [[547, 76], [759, 86], [2074, 991], [2094, 53], [2129, 838]], "atoms_Å": "Ru 0.000 0.000 0.000; C 0.838 -2.060 -0.401; C 1.260 -1.649 0.887; C 0.095 -1.503 1.702; C -1.032 -1.806 0.912; C -0.576 -2.144 -0.400; H 1.481 -2.252 -1.245; H 2.280 -1.505 1.204; H 0.083 -1.213 2.741; H -2.060 -1.789 1.238; H -1.194 -2.443 -1.231; H 0.749 0.513 -1.303; C -1.421 0.981 -0.681; O -2.302 1.571 -1.111; C 0.705 1.540 0.760; O 1.155 2.480 1.231"}}, {"species": "C2H4", "name": "ethylene", "formula": "C2H4", "smiles": "C=C", "spin": "singlet"}], "run_times": ["search over shapes, conformers and spins, with the learned potential OrbMol-v2, 3 runs (6 to 22 atoms): 14 to 168 s each on 4 vCPUs (AMD EPYC, Intel Xeon).", "PBE0-D3(BJ) relaxations and vibrations, in the DFT code (22 atoms): 647 s on 16 vCPUs (AMD EPYC).", "single points in four functionals, with PBE0's charges and bond orders, in the DFT code (22 atoms): 121 s on 16 vCPUs (AMD EPYC).", "PBE0-D3(BJ) relaxations and vibrations, in the DFT code (16 atoms): 541 s on 8 vCPUs (AMD EPYC).", "single points in four functionals, with PBE0's charges and bond orders, in the DFT code (16 atoms): 127 s on 8 vCPUs (AMD EPYC).", "PBE0-D3(BJ) relaxations and vibrations, in the DFT code (6 atoms): 10 s on 4 vCPUs (AMD EPYC).", "single points in four functionals, with PBE0's charges and bond orders, in the DFT code (6 atoms): 17 s on 4 vCPUs (AMD EPYC).", "PBE0 single points without and with spin–orbit coupling, in the DFT code, 2 runs (16 to 22 atoms): 12 to 18 s each on 8 vCPUs (AMD EPYC).", "CCSD(T) in a triple-zeta basis, and MP2 in a quadruple-zeta one, in the DFT code (22 atoms): 37 s on one H200.", "CCSD(T) in a triple-zeta basis, and MP2 in a quadruple-zeta one, in the DFT code (16 atoms): 539 s on 16 vCPUs (AMD EPYC).", "PBE0 single points without and with spin–orbit coupling, in the DFT code (6 atoms): 3 s on 4 vCPUs (AMD EPYC).", "CCSD(T) in a triple-zeta basis, and MP2 in a quadruple-zeta one, in the DFT code (6 atoms): 5 s on 4 vCPUs (AMD EPYC).", "search for the saddle point, with the learned potential OrbMol-v2 (22 atoms): 730 s on 4 vCPUs (AMD EPYC).", "PBE0-D3(BJ) saddle search and vibrations, in the DFT code (22 atoms): 701 s on 16 vCPUs (AMD EPYC).", "ωB97M-V saddle search, relaxations and vibrations, in the DFT code (22 atoms): 1,071 s on 16 vCPUs (AMD EPYC)."]}